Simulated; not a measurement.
{"formula": "C12H14N2O10U", "space_group": "P-1", "property": "orbital make-up of the electronic states", "method": {"name": "r²SCAN+rVV10, with Löwdin's projections of the states", "program": "our DFT code", "known_error": "In our tests on 61 crystals, our DFT code and VASP agreed within 0.05 eV on a centre and 1 point on a share nine times in ten, but another choice of orbitals often changes a share by 10 to 60% of itself, and typically moves a centre by 0.1 eV, or by 0.3 for an early metal's d and 0.7 for a metal's p."}, "notes": ["Our DFT code projects the states on free atoms' orbitals, made orthogonal by Löwdin's method, and our own script averages over energy, so counts and shares are approximate.", "A shell's centre is the mean energy of the middle 80% of its filled states, over all its element's atoms, and its marks are the means around their 10% and 90% points. Its count includes its share of the bonds, so a formally empty shell has one too.", "What a shell has below the lowest energy that is counted, as in the 2s bands of N, O and F, is left out, so its count can be short.", "Energies are from the valence-band top, and states are counted down to −12 eV. A shell may have gaps between its marks, so its centre is a mean and needn't be a level. Weight in a distant band can pull a mark far out, and the centre too.", "In reality the 5f states of U are much changed by spin–orbit coupling and by correlation, which are left out, so their figures are only a rough guide.", "The shares of the highest filled and the lowest empty state are means over any states that are degenerate with them. Those within 0.3 eV can differ, since a flatter band nearby can outweigh that state.", "The rest of the states lies in shells that aren't named, such as most elements' outer s, or in no orbital, as between the atoms. Most metals' empty p shells aren't projected on, so their neighbours' counts and shares take in part of that weight.", "The d shell of U is wide enough to take in part of the neighbours' states, so its weight in the filled states can be too high.", "The remaining notes are on the crystal's structure and ground state.", "The gap in r²SCAN+rVV10 is typically 20 to 30% too narrow, by our tests.", "With spin–orbit coupling a gap in r²SCAN+rVV10 is usually too narrow, so it needn't be nearer the real one than the gap without."], "caution": "The crystal's structure or ground state is in some doubt; see the notes after the results.", "values": {"filled_shells": {"N 2p": {"electrons_per_atom": 3.6, "centre_eV": -3.22, "lower_mark_eV": -9.1, "upper_mark_eV": -0.3}, "H 1s": {"electrons_per_atom": 0.5, "centre_eV": -5.61, "lower_mark_eV": -8.6, "upper_mark_eV": -2.8}, "U 6d": {"electrons_per_atom": 1.7, "centre_eV": -3.69, "lower_mark_eV": -7.0, "upper_mark_eV": -2.0}, "U 5f": {"electrons_per_atom": 2.6, "centre_eV": -1.8, "lower_mark_eV": -4.2, "upper_mark_eV": -0.6}, "C 2p": {"electrons_per_atom": 2.6, "centre_eV": -4.52, "lower_mark_eV": -9.5, "upper_mark_eV": -0.5}, "O 2p": {"electrons_per_atom": 4.7, "centre_eV": -3.02, "lower_mark_eV": -6.9, "upper_mark_eV": -0.7}}, "shares_within_0.3_eV_of_the_valence_band_top_percent": {"C 2p": 48, "O 2p": 25, "N 2p": 19, "H 1s": 2, "U 5f": 1, "the rest": 5}, "shares_within_0.3_eV_of_the_conduction_band_bottom_percent": {"U 5f": 93, "O 2p": 3, "C 2p": 2, "U 6d": 1, "the rest": 1}, "shares_of_the_highest_filled_state_percent": {"C 2p": 62, "O 2p": 34, "N 2p": 1, "U 5f": 1, "the rest": 2}, "shares_of_the_lowest_empty_state_percent": {"U 5f": 95, "C 2p": 2, "O 2p": 1, "the rest": 1}}, "structure": {"cell": {"a": 9.098, "b": 9.637, "c": 10.411, "alpha": 83.76, "beta": 64.99, "gamma": 85.32}, "sites": [["N", "2i", 0.0656, 0.2872, 0.4607], ["N", "2i", 0.3511, 0.4429, 0.1979], ["H", "2i", -0.0033, 0.0365, 0.2282], ["H", "2i", 0.0482, 0.4519, 0.7277], ["H", "2i", 0.097, 0.6319, 0.9973], ["H", "2i", 0.1091, 0.3772, 0.585], ["H", "2i", 0.0648, 0.4062, 0.0995], ["H", "2i", 0.1033, 0.2214, 0.9118], ["H", "2i", 0.1393, 0.7678, 0.8898], ["H", "2i", 0.1729, 0.7401, 0.3973], ["H", "2i", 0.18, 0.2777, 0.7471], ["H", "2i", 0.23, 0.8976, 0.5438], ["H", "2i", 0.2027, 0.4681, 0.1339], ["H", "2i", 0.3368, 0.4049, 0.7893], ["H", "2i", 0.366, 0.6052, 0.6079], ["H", "2i", 0.4792, 0.6163, 0.0873], ["U", "2i", 0.4213, 0.0409, 0.7803], ["C", "2i", 0.0146, 0.1075, 0.2938], ["C", "2i", 0.0791, 0.7681, 0.4987], ["C", "2i", 0.1109, 0.8563, 0.5799], ["C", "2i", 0.1668, 0.1622, 0.2514], ["C", "2i", 0.1857, 0.2545, 0.3376], ["C", "2i", 0.3058, 0.1179, 0.1211], ["C", "2i", 0.3341, 0.336, 0.2954], ["C", "2i", 0.4235, 0.1839, 0.4609], ["C", "2i", 0.4278, 0.481, 0.764], ["C", "2i", 0.436, 0.3129, 0.3655], ["C", "2i", 0.4451, 0.5918, 0.6627], ["C", "2i", 0.4693, 0.5314, 0.1676], ["O", "2i", 0.0525, 0.7059, 0.9489], ["O", "2i", 0.1066, 0.4917, 0.1119], ["O", "2i", 0.144, 0.4086, 0.6546], ["O", "2i", 0.1937, 0.2051, 0.819], ["O", "2i", 0.2744, 0.0769, 0.0252], ["O", "2i", 0.2839, 0.9115, 0.7924], ["O", "2i", 0.397, 0.0716, 0.4213], ["O", "2i", 0.4421, 0.1916, 0.572], ["O", "2i", 0.4322, 0.8432, 0.2288], ["O", "2i", 0.4477, 0.1222, 0.1147]], "relaxed_in": "r²SCAN+rVV10", "starting_structure": "a measured one from the Crystallography Open Database"}, "ground_state": {"method": "r²SCAN+rVV10", "program": "our DFT code", "energy_above_hull_meV_per_atom": 170, "magnetic_order": "none"}, "notes_on_the_results": {"notes": ["The remaining notes are on the crystal's structure and ground state.", "Its volume ends 5% smaller than in the measured structure from which it began. The calculation leaves out thermal and zero-point expansion.", "The ground state's band edges weren't searched for again with spin–orbit coupling, so its gap with that may be too wide."]}, "run_times": {"this_property": ["Our DFT code, r²SCAN+rVV10 single point with density of states (78 atoms, 3×3×3 k-mesh, 252-point k-mesh for the density of states): 5.7 min on 16 vCPUs (AMD EPYC)."]}}